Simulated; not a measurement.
{"material": "amorphous SiO₂/largely crystalline HfO₂ with an oxide layer of 50% Ba and 50% V", "family": "dipole layers between amorphous silica and largely crystalline hafnia", "design": {"dopant": "Ba", "codopant": "V", "share": 50}, "added_cations_1e14_per_cm2": {"Ba": 3.63, "V": 3.63}, "method": "Learned potentials made this structure. NEP89 quenched the two films, and PET-MAD relaxed them, and then, with every mass set to 25 u, melted the middle of the stack at 5000 K, held it at 3200 K for 4.5 ps, cooled it to 1400 K in 9 ps and then to 100 K, and relaxed it. r²SCAN at 500 eV (PAW, Γ point, dipole correction) then relaxed it for up to 12 steps, towards 0.12 eV/Å. Atoms tagged 0 stayed where the potentials put them, and those tagged 2 moved as one body. The undoped stacks' and crystalline oxides' values were calculated beforehand in the DFT code, with the same PAW files. A threshold shift is the vacuum step of a blank, which is the same stack with a layer of HfO₂, less this stack's.", "check_against_measurements": "This method missed its check: for six elements, differences between mean shifts were 0.32 V off, where 0.25 was allowed and predicting no change gives 0.44. That supports a large change's direction, and not its size. The other quantities are unchecked. No measured shift was compared for Ba. No measured shift was compared for V.", "limits": "There is no silicon channel, gate metal or fixed charge, and the layer was put at the interface by hand. The potentials have no explicit long-range electrostatics. PET-MAD's energies favour large dipoles more than r²SCAN's do, so it probably exaggerates differences between layers. The slab's free faces can set its gap. The melt's height is fixed by an assumed volume for each oxide, which the added thickness mostly repeats.", "note": "This is one small glass. Its step scatters from glass to glass by 0.6 to 1.2 V, depending on the layer, so only the mean of many is a prediction. A state's shares are as the DFT code divides it among the atoms, and another division would give other shares.", "zero_of_the_shifts": "The blank only adds HfO₂ to HfO₂, which should shift nothing, yet its vacuum step lies 0.26 ± 0.05 V from that of the stack with no layer, for an unknown cause. So the zero of these shifts is unsure by about that much, and those from the blank were mostly more negative than the measured ones.", "threshold_shift_of_all_cells_V": {"mean": -0.621, "standard_error": 0.083, "cells": 127, "mean_from_the_stack_with_no_layer": -0.362}, "r2SCAN": {"vacuum_step_hafnia_less_silica_eV": -0.527, "slab_gap_eV": 2.11, "highest_filled_state_shares": {"O": 0.95, "Si": 0.0, "Hf": 0.05, "Ba": 0.0, "V": 0.0}, "lowest_empty_state_shares": {"O": 0.26, "Si": 0.01, "Hf": 0.02, "Ba": 0.0, "V": 0.71}, "threshold_shift_V": -0.934, "largest_force_left_eV_per_angstrom": 0.041, "dopants": {"Ba": {"effective_coordination_number": 5.21, "oxygen_bond_angstrom": 2.716, "share_of_its_oxygens_on_Si": 0.68, "share_of_its_oxygens_on_Hf": 0.21}, "V": {"effective_coordination_number": 4.0, "oxygen_bond_angstrom": 1.725, "share_of_its_oxygens_on_Si": 0.24, "share_of_its_oxygens_on_Hf": 0.59}}, "Si_O_Si_bridges": 42, "oxygens_on_one_Si": 12, "O_O_bonds": 0}, "structure_from_the_learned_potentials": {"cell_angstrom": [10.5, 10.5, 30.0], "elements": "O Si O O O O O O O O O O O Si Si Si O O Si Si O O O O Si Si O Si Si O Si O Si O O O O Si O Si Si O O O Si O O O O O Si O O O O O O O Si O Si O Si O O Si Si Si Si O O O Hf O O Hf Hf O O O O O O O O O O O O Hf O O O Hf O Hf O O O O O O Hf O Hf O O Hf Hf Hf O O Hf O O O Hf Hf O O O O Hf O Hf Hf O Hf O Hf O Hf O O Hf Hf O O O Hf O O O Hf O O O Ba O O Ba O O O O O O V O V Ba Ba V V O O", "tags": "0110011100010000110011011111000110010011100000101001011000011110001100111112112222211121222111121121222111221121222211221121212211222112221112121111111111111111111111", "positions_angstrom": [[9.02, 7.674, 6.124], [7.879, 10.237, 14.103], [0.699, 6.658, 10.464], [6.569, 7.898, 8.734], [5.704, 0.952, 7.776], [4.892, 6.348, 12.933], [5.732, 6.148, 10.483], [2.603, 1.942, 9.384], [7.184, 9.766, 6.187], [5.627, 4.313, 5.558], [6.888, 3.154, 7.443], [1.227, 3.258, 11.339], [9.786, 10.264, 6.084], [10.114, 6.482, 6.462], [3.222, 9.884, 6.405], [6.782, 3.162, 5.815], [6.743, 9.682, 13.029], [10.496, 9.035, 11.576], [4.653, 4.762, 6.824], [9.652, 3.538, 6.099], [3.22, 6.864, 10.897], [9.772, 6.584, 12.558], [3.261, 10.345, 7.957], [5.804, 2.644, 9.834], [4.723, 6.98, 11.493], [2.143, 6.282, 9.842], [1.846, 10.13, 10.365], [10.083, 7.539, 11.24], [9.175, 4.836, 8.721], [6.327, 1.685, 5.324], [5.993, 0.391, 6.252], [7.2, 9.837, 10.379], [0.706, 0.02, 11.548], [0.166, 2.249, 5.958], [3.303, 5.57, 6.4], [9.34, 3.252, 12.537], [5.41, 5.811, 7.79], [2.508, 6.942, 6.817], [5.055, 8.595, 11.45], [5.234, 2.346, 11.341], [7.836, 8.682, 9.436], [2.224, 7.022, 8.409], [3.272, 8.268, 6.324], [9.987, 6.098, 8.055], [8.67, 9.215, 6.615], [1.891, 0.118, 5.783], [8.681, 7.642, 10.388], [4.352, 3.371, 7.661], [5.175, 0.697, 11.504], [10.084, 5.055, 5.652], [0.534, 0.724, 6.487], [9.603, 4.046, 10.092], [1.067, 7.062, 6.105], [3.184, 7.655, 18.377], [5.99, 3.058, 12.516], [8.748, 9.251, 8.236], [8.274, 3.358, 5.243], [9.363, 3.619, 7.682], [5.638, 2.512, 8.249], [3.75, 3.067, 11.388], [6.097, 9.85, 11.56], [2.11, 8.726, 16.194], [10.139, 2.915, 11.208], [4.597, 10.316, 5.684], [0.81, 0.624, 8.116], [6.348, 6.304, 8.99], [2.493, 3.22, 10.36], [1.62, 7.181, 16.175], [2.168, 0.381, 9.006], [7.698, 5.417, 8.985], [10.224, 1.255, 10.97], [2.453, 4.69, 9.623], [5.495, 4.573, 20.39], [0.585, 8.725, 21.077], [10.411, 0.917, 21.005], [1.949, 0.818, 24.324], [3.438, 9.585, 17.529], [7.34, 8.009, 18.245], [3.698, 7.216, 24.756], [3.698, 10.023, 24.697], [7.197, 10.025, 24.704], [7.2, 1.967, 24.755], [3.699, 4.774, 24.702], [7.155, 3.901, 21.14], [4.555, 1.671, 14.587], [0.095, 4.639, 18.977], [8.939, 4.821, 22.748], [6.12, 6.54, 20.363], [8.947, 7.542, 22.941], [8.948, 0.82, 24.327], [5.447, 10.069, 22.743], [6.391, 1.387, 16.761], [2.838, 4.096, 18.312], [5.348, 10.26, 20.689], [3.291, 1.075, 17.362], [1.949, 6.068, 24.329], [1.85, 2.198, 19.677], [4.927, 9.38, 16.225], [8.938, 10.069, 22.742], [2.052, 9.763, 19.188], [7.196, 4.776, 24.71], [5.448, 4.82, 22.747], [5.45, 0.819, 24.328], [7.455, 1.353, 14.302], [3.727, 2.239, 18.836], [3.758, 8.758, 21.131], [3.698, 1.964, 24.754], [0.199, 3.405, 23.229], [8.558, 0.537, 20.498], [1.747, 4.128, 20.239], [1.946, 4.816, 22.746], [9.374, 10.265, 13.667], [3.7, 8.654, 23.226], [1.949, 2.29, 22.937], [5.449, 7.541, 22.943], [1.946, 10.065, 22.741], [2.189, 7.979, 20.228], [8.977, 4.452, 20.43], [0.196, 10.024, 24.694], [0.199, 7.216, 24.754], [5.656, 3.045, 18.945], [3.842, 1.018, 20.518], [0.199, 8.653, 23.224], [1.103, 4.5, 13.809], [7.199, 3.41, 23.231], [7.626, 2.532, 18.077], [7.2, 7.218, 24.757], [3.699, 3.405, 23.228], [0.121, 3.671, 21.237], [6.669, 9.741, 17.228], [0.2, 1.965, 24.753], [8.947, 6.07, 24.332], [5.451, 2.292, 22.942], [6.77, 1.065, 21.017], [9.582, 4.961, 17.313], [5.45, 6.069, 24.332], [8.949, 2.293, 22.94], [0.197, 4.774, 24.7], [7.964, 0.378, 18.523], [1.715, 0.431, 20.783], [3.746, 3.745, 20.941], [1.948, 7.539, 22.939], [9.154, 3.066, 16.818], [7.198, 8.659, 23.228], [2.467, 5.995, 19.897], [7.971, 4.676, 18.469], [7.3, 8.961, 20.873], [3.784, 4.316, 14.018], [1.502, 0.416, 12.87], [7.635, 9.517, 15.531], [10.31, 1.872, 14.486], [8.808, 6.556, 20.206], [5.174, 9.826, 18.747], [6.181, 3.731, 15.272], [9.444, 5.371, 15.128], [4.92, 5.582, 18.406], [1.176, 7.017, 14.581], [3.345, 5.853, 18.127], [2.909, 6.1, 16.369], [0.105, 5.793, 13.968], [7.447, 4.975, 12.728], [3.556, 9.772, 13.874], [6.082, 2.08, 15.128], [7.431, 7.48, 19.87], [8.716, 2.474, 19.73], [0.428, 6.604, 17.087]]}, "structure_after_r2SCAN": {"cell_angstrom": [10.5, 10.5, 30.0], "elements": "O Si O O O O O O O O O O O Si Si Si O O Si Si O O O O Si Si O Si Si O Si O Si O O O O Si O Si Si O O O Si O O O O O Si O O O O O O O Si O Si O Si O O Si Si Si Si O O O Hf O O Hf Hf O O O O O O O O O O O O Hf O O O Hf O Hf O O O O O O Hf O Hf O O Hf Hf Hf O O Hf O O O Hf Hf O O O O Hf O Hf Hf O Hf O Hf O Hf O O Hf Hf O O O Hf O O O Hf O O O Ba O O Ba O O O O O O V O V Ba Ba V V O O", "tags": "0110011100010000110011011111000110010011100000101001011000011110001100111112112222211121222111121121222111221121222211221121212211222112221112121111111111111111111111", "positions_angstrom": [[9.02, 7.674, 6.124], [7.733, 10.404, 14.097], [0.686, 6.759, 10.456], [6.569, 7.898, 8.734], [5.704, 0.952, 7.776], [4.897, 6.477, 12.927], [5.72, 6.178, 10.481], [2.576, 1.954, 9.399], [7.184, 9.766, 6.187], [5.627, 4.313, 5.558], [6.888, 3.154, 7.443], [1.231, 3.288, 11.405], [9.786, 10.264, 6.084], [10.114, 6.482, 6.462], [3.222, 9.884, 6.405], [6.782, 3.162, 5.815], [6.644, 9.794, 12.994], [10.428, 9.131, 11.564], [4.653, 4.762, 6.824], [9.652, 3.538, 6.099], [3.202, 6.841, 10.903], [9.685, 6.683, 12.486], [3.261, 10.345, 7.957], [5.822, 2.676, 9.825], [4.709, 7.041, 11.464], [2.108, 6.301, 9.842], [1.833, 10.158, 10.381], [10.047, 7.635, 11.193], [9.175, 4.836, 8.721], [6.327, 1.685, 5.324], [5.993, 0.391, 6.252], [7.155, 9.895, 10.341], [0.664, 0.1, 11.53], [0.166, 2.249, 5.958], [3.303, 5.57, 6.4], [9.32, 3.287, 12.555], [5.41, 5.811, 7.79], [2.508, 6.942, 6.817], [5.01, 8.656, 11.36], [5.216, 2.406, 11.319], [7.8, 8.725, 9.423], [2.224, 7.022, 8.409], [3.272, 8.268, 6.324], [9.987, 6.098, 8.055], [8.67, 9.215, 6.615], [1.891, 0.118, 5.783], [8.647, 7.696, 10.362], [4.352, 3.371, 7.661], [5.098, 0.759, 11.446], [10.084, 5.055, 5.652], [0.534, 0.724, 6.487], [9.636, 4.083, 10.092], [1.067, 7.062, 6.105], [2.927, 8.224, 18.332], [5.991, 3.089, 12.5], [8.748, 9.251, 8.236], [8.274, 3.358, 5.243], [9.363, 3.619, 7.682], [5.638, 2.512, 8.249], [3.751, 3.16, 11.343], [6.034, 9.92, 11.507], [1.833, 9.242, 16.099], [10.129, 2.967, 11.235], [4.597, 10.316, 5.684], [0.81, 0.624, 8.116], [6.348, 6.304, 8.99], [2.454, 3.244, 10.361], [1.34, 7.698, 16.089], [2.168, 0.381, 9.006], [7.698, 5.417, 8.985], [10.206, 1.322, 10.916], [2.355, 4.702, 9.61], [5.14, 5.125, 20.297], [0.236, 9.351, 20.969], [10.076, 1.522, 20.95], [1.573, 1.428, 24.242], [3.139, 10.145, 17.457], [6.992, 8.517, 18.206], [3.322, 7.826, 24.674], [3.322, 10.634, 24.615], [6.821, 10.635, 24.622], [6.824, 2.577, 24.673], [3.323, 5.384, 24.62], [6.795, 4.472, 21.054], [4.4, 1.943, 14.438], [-0.244, 5.164, 18.877], [8.563, 5.431, 22.666], [5.768, 7.09, 20.316], [8.572, 8.152, 22.859], [8.572, 1.43, 24.245], [5.071, 10.679, 22.661], [6.177, 1.836, 16.591], [2.513, 4.649, 18.223], [5.001, 10.835, 20.612], [2.991, 1.639, 17.255], [1.573, 6.678, 24.247], [1.498, 2.752, 19.578], [4.642, 9.871, 16.16], [8.562, 10.679, 22.661], [1.708, 10.322, 19.062], [6.82, 5.386, 24.628], [5.072, 5.43, 22.666], [5.074, 1.429, 24.246], [7.348, 1.528, 14.23], [3.384, 2.798, 18.752], [3.37, 9.363, 21.045], [3.322, 2.574, 24.672], [-0.177, 4.015, 23.147], [8.226, 1.114, 20.447], [1.387, 4.674, 20.14], [1.57, 5.426, 22.664], [9.244, 10.367, 13.702], [3.324, 9.264, 23.144], [1.573, 2.9, 22.855], [5.073, 8.151, 22.861], [1.57, 10.675, 22.66], [1.826, 8.55, 20.128], [8.612, 5.001, 20.333], [-0.18, 10.634, 24.612], [-0.176, 7.826, 24.672], [5.321, 3.57, 18.842], [3.493, 1.582, 20.427], [-0.177, 9.263, 23.143], [0.932, 4.792, 13.951], [6.823, 4.02, 23.15], [7.289, 3.037, 17.979], [6.824, 7.828, 24.675], [3.323, 4.015, 23.146], [-0.239, 4.279, 21.155], [6.382, 10.232, 17.176], [-0.176, 2.575, 24.672], [8.571, 6.681, 24.25], [5.075, 2.902, 22.861], [6.422, 1.633, 20.929], [9.255, 5.449, 17.224], [5.074, 6.68, 24.251], [8.573, 2.903, 22.859], [-0.178, 5.385, 24.618], [7.646, 0.904, 18.46], [1.359, 0.982, 20.686], [3.391, 4.313, 20.851], [1.573, 8.149, 22.857], [8.845, 3.552, 16.75], [6.822, 9.269, 23.147], [2.088, 6.559, 19.787], [7.629, 5.202, 18.347], [6.933, 9.51, 20.82], [3.584, 4.526, 13.905], [1.417, 0.528, 12.862], [7.39, 9.771, 15.542], [10.227, 1.948, 14.567], [8.469, 7.107, 20.129], [4.861, 10.398, 18.659], [6.026, 4.051, 15.027], [9.194, 5.795, 15.047], [4.607, 6.109, 18.342], [0.997, 7.436, 14.477], [3.031, 6.414, 18.076], [2.646, 6.659, 16.326], [-0.033, 6.122, 13.99], [7.395, 5.082, 12.801], [3.495, 9.9, 13.811], [5.944, 2.387, 14.89], [7.082, 8.025, 19.83], [8.359, 3.027, 19.646], [0.132, 7.122, 16.971]]}, "run_times": ["melt and quench of 2 cells with the learned potential PET-MAD, 64 runs (166 atoms): 2,913 to 5,235 s each on 4 vCPUs (AMD EPYC, Intel Xeon).", "r²SCAN relaxation, 128 runs (166 atoms): 122 to 1,188 s each on 16 vCPUs (AMD EPYC, Intel Xeon).", "HSE06 single point, 4 runs (166 atoms): 581 to 1,053 s each on 16 vCPUs (AMD EPYC)."]}